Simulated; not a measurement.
{"formula": "FeThCl6", "space_group": "C2/c", "property": "effective masses", "method": {"name": "r²SCAN+U+rVV10 without spin–orbit coupling or phonons, as the bare bands' conductivity masses, averaged over each edge's carriers at 300 K", "program": "The DFT code and BoltzTraP2 26.3.1"}, "notes": ["The layers lie in the ab plane.", "A carrier's mass is the harmonic mean over directions.", "The distance to the next band is the least at one k-point, among the states within 0.1 eV of the edge.", "The moments are held in their order, which a real crystal may have lost at 300 K. Another order, even of nearly the same energy, can halve or double a heavy mass.", "Values are capped at 50 mₑ. A heavier mass is only rough, and the interpolation's noise can make it far too light.", "These masses can depend strongly on the U, and with the same U two codes differed by a quarter in one of our tests. Real carriers in such a crystal may hop as small polarons, which are left out.", "In reality an actinide's 5f bands are much changed by spin–orbit coupling and by correlation, which are left out, so the figures for any edge that is made of them are only a rough guide.", "Coordinates of k are in the reciprocal axes of the conventional cell.", "The remaining notes are on the crystal's structure and ground state.", "The crystal's structure is within 0.1 Å of space group P-31c.", "In our tests on five chlorides and bromides, the gap in r²SCAN with a U was up to 1.5 eV too narrow.", "r²SCAN+U+rVV10 can choose the wrong magnetic order, or give one to a crystal that really has none.", "With a U, an order of the d orbitals can distort a crystal far more than it really does."], "caution": "Some of these results are doubtful; see the notes after them.", "structure": {"cell": {"a": 6.602, "b": 11.373, "c": 11.937, "beta": 90.33}, "sites": [["Fe", "4e", 0, 0.0009, 0.25], ["Th", "4e", 0, 0.663, 0.25], ["Cl", "8f", 0.1494, 0.1555, 0.6302], ["Cl", "8f", 0.1533, 0.1546, 0.1291], ["Cl", "8f", 0.1902, 0.4976, 0.6246]], "relaxed_in": "r²SCAN+U+rVV10 (U = 2.5 eV on Fe)", "starting_structure": "a calculated one, made by putting other elements into a structure from the Materials Project or the Crystallography Open Database and relaxing it with the learned potential PET-OMat"}, "values": {"electron_mass_mₑ": 31, "electron_masses_by_direction_mₑ": {"along a": 13, "along b": "over 50", "along c": "over 50"}, "electron_mass_within_layers_mₑ": 20, "electron_density_of_states_mass_mₑ": 18, "effective_density_of_conduction_states_at_300_K_per_cm3": 1.9e+21, "conduction_bottom_at": "zone-boundary point k = (0.5, 0.5, −0.5)", "distance_to_the_next_conduction_band_of_its_spin_eV": 0.12, "hole_mass_mₑ": "over 50", "hole_masses_by_direction_mₑ": {"along a": 22, "along b": "over 50", "along c": "over 50"}, "hole_mass_within_layers_mₑ": 39, "hole_density_of_states_mass_mₑ": 18, "effective_density_of_valence_states_at_300_K_per_cm3": 2e+21, "valence_top_at": "near k = (0.42, 0, 0.2)", "distance_to_the_next_valence_band_of_its_spin_eV": 0.78}, "ground_state": {"method": "r²SCAN+U+rVV10", "program": "dft", "energy_above_hull_meV_per_atom": 76, "magnetic_order": "antiferromagnetic", "kind_of_order_is_decided_in_this_method": false}, "notes_on_the_results": {"notes": ["The conduction band comes within 0.02 eV of its bottom at the zone-boundary point k = (0.5, 0.5, 0) too.", "Electrons, whose edge lies at the zone-boundary point k = (0.5, 0.5, −0.5): 12.8 mₑ along a, 51 along b and 3600 along c, with a harmonic mean of 30.6. Within the layers the mass runs from 12.8 mₑ along a to 51 along b, with a harmonic mean of 20.4, or 20.3 with the heavier counted as 50. Their band comes within 0.02 eV of that edge at the zone-boundary point k = (0.5, 0.5, 0), where the gap counts as direct. Their density-of-states mass, with all bands and valleys, is 17.6 mₑ. At the edge's own wavevector, the next band of its spin lies 0.15 eV higher. Among the states within 0.1 eV of the edge, that vertical distance falls to about 0.12 eV.", "The valence band comes within 0.02 eV of its top at the zone-boundary point k = (0.5, 0.5, 0) too.", "Holes, whose edge lies at a point near k = (0.42, 0, 0.2): 21.9 mₑ along a, 190 along b and 1500 along c, with a harmonic mean of 58. Within the layers the mass runs from 21.9 mₑ along a to 190 along b, with a harmonic mean of 39.4, or 30.5 with the heavier counted as 50. Their band comes within 0.02 eV of that edge at the zone-boundary point k = (0.5, 0.5, 0), where the gap counts as direct. Their density-of-states mass, with all bands and valleys, is 18.5 mₑ. At the edge's own wavevector, the next band of its spin lies 0.84 eV lower. Among the states within 0.1 eV of the edge, that vertical distance falls to about 0.78 eV.", "HSE06 puts the conduction bottom at zone-boundary point k = (0, 1, 0), so the electrons' masses may differ from these.", "The remaining notes are on the crystal's structure and ground state.", "The crystal's relaxation began in space group P-31c with 16 atoms in the primitive cell, and didn't keep that symmetry.", "The magnetic order is undecided, since the lowest states are too close to rank with confidence.", "The gap depends on the order: in r²SCAN+U+rVV10 and on the same k-points, another state, with a net moment of 4.0 μB per formula unit, has a gap that is 0.05 eV narrower."], "on_the_method": {"known_error": "We have no test on magnets or on bands as narrow as its electrons' and holes', whose masses depend strongly on the functional and the U, and whose real carriers often hop as small polarons."}}, "run_times": {"this_property": ["r²SCAN+U+rVV10 single point with band energies, 5 runs (16 atoms, 108 k-points, spin-polarised): from 25 s (bands at 74 k-points) to 3.1 min (bands at 320 k-points) on 16 vCPUs, summing to 6.7 min.", "BoltzTraP2, band interpolation and Boltzmann transport (16 atoms, 6 bands, 77 irreducible k-points): 5 s on 4 vCPUs (AMD EPYC).", "Together these used 1.8 vCPU-hours."]}}